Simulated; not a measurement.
{"formula": "NaTl3Pu2Se6", "space_group": "C2/m", "property": "band gap", "method": {"name": "HSE06, without phonons or spin–orbit coupling", "program": "dft", "known_error": "We have no test on such magnets, and in our tests on four magnetic dioxides of actinides HSE06 missed the measured gap by 0.3 eV on average."}, "notes": ["Whether the gap is direct is judged in the zone of the magnetic cell, which is twice as large as the crystal's primitive cell and folds its bands.", "Spin–orbit coupling, which is left out, splits a partly filled f shell, and may change this gap markedly.", "The remaining notes are on the crystal's structure and ground state.", "A partly filled 5f shell has several states in r²SCAN, and a calculation can end in one that is up to 0.1 eV per atom above the lowest, with another gap and another ranking of the magnetic orders.", "r²SCAN puts the filled 5f levels of plutonium too high and the empty ones too low, so the real gap may be much wider than r²SCAN's.", "r²SCAN+rVV10 can choose the wrong magnetic order, or give one to a crystal that really has none."], "caution": "The crystal's structure or ground state is in some doubt; see the notes after the results.", "structure": {"cell": {"a": 7.29, "b": 12.547, "c": 7.914, "beta": 107.41}, "sites": [["Na", "2a", 0, 0, 0], ["Tl", "2d", 0, 0.5, 0.5], ["Tl", "4h", 0, 0.1579, 0.5], ["Pu", "4g", 0, 0.3318, 0], ["Se", "4i", 0.2873, 0, 0.7995], ["Se", "8j", 0.2494, 0.1783, 0.2138]], "relaxed_in": "r²SCAN+rVV10", "starting_structure": "a calculated one from the Alexandria database"}, "values": {"band_gap_eV": 0.81, "gap_type": "direct", "least_direct_gap_eV": 0.81, "band_gap_with_spin_orbit_eV": null}, "ground_state": {"method": "r²SCAN+rVV10", "program": "dft", "energy_above_hull_meV_per_atom": 7, "band_gap_eV": 0.35, "band_gap_with_spin_orbit_eV": 0.34, "magnetic_order": "antiferromagnetic"}, "notes_on_the_results": {"notes": ["HSE06 with spin–orbit coupling isn't set up here for magnets. The change that the coupling makes in r²SCAN+rVV10 would leave a gap of 0.80 eV, but what it does to this partly filled shell there needn't hold in HSE06.", "The remaining notes are on the crystal's structure and ground state.", "The ground state's moments on plutonium are the spins alone, without the orbital moments that spin–orbit coupling brings. The real moments on plutonium, and their order, may be quite different, or they may vanish.", "In its magnetic order, a distortion strains the crystal by up to 1.0% and shifts atoms by up to 0.01 Å, which is averaged out in the structure that is given.", "The ground state's band edges weren't searched for again with spin–orbit coupling, so its gap with that may be too wide."]}, "run_times": {"this_property": ["HSE06 single point with band energies (24 atoms, 18 k-points, bands at 7 k-points, spin-polarised): 1.8 h on 32 vCPUs (Intel Xeon).", "PBEsol+U single point, 2 runs (24 atoms, 4 k-points, spin-polarised): 37 s to 9.2 min each on 4 vCPUs (Intel Xeon).", "PBEsol+U search for the lowest filling of the orbitals (24 atoms, 4 k-points, spin-polarised, light settings): 14 min on 4 vCPUs (Intel Xeon).", "HSE06 single point with band energies, with its SCF unconverged, 2 runs (24 atoms, 18 k-points, bands at 7 k-points, spin-polarised): 8.9 to 19 min each on 32 vCPUs (Intel Xeon).", "Together these used 73 vCPU-hours."]}}